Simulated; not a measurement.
{"formula": "Ga3AlN4", "space_group": "P-43m", "property": "vacancy", "of": {"defect": "Ga vacancy", "charge": 0}, "method": {"name": "r²SCAN supercell, relaxed in a fixed cell", "program": "dft", "known_error": "In 25 pure metals the vacancy's energy was 0.3 eV from the measured one on average and up to 1.1 eV off, and five vacancies other than O's in compounds with a gap were 0.2 to 1.1 eV too low; no alloy or metallic compound was checked, and of magnetic compounds only two oxides, whose O vacancies were 0.3 and 0.9 eV too high."}, "notes": ["It is in a supercell of 72 atoms that repeats every 10.0 Å.", "In the compound the chemical potential of Ga is at most its element's, and wherever it is lower, the vacancy costs less by as much.", "Only the neutral defect was calculated, though in a crystal with a gap a charged one may cost less.", "The remaining notes are on the crystal's structure and ground state.", "The gap in r²SCAN is typically 20 to 30% too narrow, by our tests."], "caution": "Some of these results are doubtful; see the notes after them.", "values": {"formation_energy_with_its_atom_put_in_its_element_eV": 7.41, "the_same_with_no_atom_moved_eV": 7.96, "element_as": "α-Ga (space group Cmce)", "change_of_net_moment_muB": 3.0}, "structure": {"cell": {"a": 4.466}, "sites": [["Ga", "3c", 0, 0.5, 0.5], ["Al", "1a", 0, 0, 0], ["N", "4e", 0.2447, 0.2447, 0.2447]], "relaxed_in": "r²SCAN", "starting_structure": "a calculated one from the Open Quantum Materials Database"}, "ground_state": {"method": "r²SCAN", "program": "dft", "energy_above_hull_meV_per_atom": 12, "magnetic_order": "none"}, "notes_on_the_results": {"notes": ["Relaxing moves the nearest atoms: 4 N by 0.18 Å outwards.", "The crystal's gap in r²SCAN is 2.82 eV, and the vacancy leaves 3.0 empty states in it, about 1.3 eV above the valence band. Its filled levels lie up to about 0.3 eV above the valence band.", "Many real oxides, nitrides and halides trap a hole on one or two anions beside a cation's vacancy, and a functional without exact exchange tends to spread it. So such a vacancy's empty levels may lie much deeper in the gap, and nothing here shows that it is a shallow acceptor.", "A learned potential (PET-OMat) gave DFT its first guess, and found no other low minimum by pushing the atoms around this vacancy. Three further starting structures for DFT had a new bond between two of the vacancy's anions, or one anion moved into the empty site. Those gave no clearly lower form. Also relaxed: the same site from a starting structure with an anion in the empty site, 2.07 eV higher (its largest move is N's 2.10 Å, its shortest new contact is N–N at 1.47 Å and its highest filled level lies about 1.0 eV above the valence band); the same site from a starting structure with bonded anions, 2.36 eV higher (its largest move is N's 0.97 Å, its shortest new contact is N–N at 1.38 Å and its highest filled level lies about 1.1 eV above the valence band); the same site from a starting structure with bonded anions, 2.72 eV higher (its largest move is N's 1.01 Å, its shortest new contact is N–N at 1.37 Å and its highest filled level lies about 1.2 eV above the valence band).", "The remaining notes are on the crystal's structure and ground state.", "Another structure of this formula, one from the Materials Project in space group Pm, lies 8 meV per atom below the crystal."]}, "run_times": {"this_property": ["The learned potential PET-OMat, relaxations of a supercell with a vacancy (71 atoms, 1 defect position): 39 s on 16 vCPUs (AMD EPYC).", "r²SCAN relaxation in a fixed cell, 9 runs (9 k-points): from 21 s (71 atoms, 11 steps) to 53 s (71 atoms, spin-polarised, 6 steps) on 16 vCPUs (AMD EPYC), summing to 5.7 min.", "r²SCAN single point, 11 runs (71 atoms, spin-polarised): from 21 s (9 k-points) to 65 s (3×3×3 k-mesh) on 16 vCPUs (AMD EPYC), summing to 6.2 min.", "r²SCAN single point, 2 runs (8 atoms): 4 s (81 k-points) and 12 s (243 k-points) on 4 vCPUs.", "Together these used 3.3 vCPU-hours.", "Its runs, timed or not, include those on the perfect crystal, but not any shared ones behind its element's energy."]}}